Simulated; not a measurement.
{"formula": "Ag3SnF7", "space_group": "Cm", "property": "spin–orbit splittings at the band edges", "method": {"name": "r²SCAN with spin–orbit coupling", "program": "dft", "known_error": "In our tests on 11 semiconductors with no atom heavier than tellurium, r²SCAN's split-off energies were typically 5% under the measured ones (in Carrier and Wei, arXiv:cond-mat/0403409), while its gaps are usually too narrow, and its spin splittings have had only one test against measurement (Sakano et al., arXiv:1205.3005)."}, "notes": ["The bands, and so the gap, were made self-consistent with spin–orbit coupling, with no atom moved.", "Coordinates of k are in the reciprocal axes of the conventional cell.", "The remaining notes are on the crystal's structure and ground state.", "r²SCAN puts Cu's and Ag's filled d levels too high, so such a compound's gap is typically 1 to 2 eV too narrow, and can close.", "With spin–orbit coupling a gap in r²SCAN is usually too narrow, so it needn't be nearer the real one than the gap without."], "structure": {"cell": {"a": 7.939, "b": 7.881, "c": 5.92, "beta": 121.99}, "sites": [["Ag", "2a", 0, 0, 0], ["Ag", "4b", 0.0093, 0.2472, 0.3947], ["Sn", "2a", 0.4781, 0, 0.8682], ["F", "2a", 0.2142, 0, 0.4928], ["F", "2a", 0.3209, 0, 0.038], ["F", "2a", 0.637, 0, 0.6998], ["F", "4b", 0.178, 0.3436, 0.1707], ["F", "4b", 0.4046, 0.2462, 0.734]], "relaxed_in": "r²SCAN", "starting_structure": "a calculated one from the Alexandria database"}, "values": {"r²SCAN_gap_without_the_coupling_eV": 1.41, "r²SCAN_gap_with_the_coupling_eV": 1.31, "valence_top_at": "near k = (0.81, 0.06, −0.21)", "conduction_bottom_at": "Γ", "valence_spin_splitting_meV": 61, "conduction_spin_splitting_meV": 0, "conduction_spin_splitting_coefficient_α_eV_Å": "under 0.05"}, "ground_state": {"method": "r²SCAN", "program": "dft", "energy_above_hull_meV_per_atom": 30, "magnetic_order": "none"}, "notes_on_the_results": {"notes": ["Without the coupling, the valence edge at the zone-boundary point k = (1, 0, −0.5) has three levels within 175 meV. With it, the second pair of levels there lies 139 meV lower than the first, and the third 240 meV lower. The closest fit to one threefold level has a split-off energy of 125 meV. That doesn't count as a value, since without the coupling another level lies only 102 meV beyond them, and may be among those pairs.", "Without the coupling, the conduction edge isn't a threefold level that lies clear of the other bands, so it gets no split-off energy.", "Spins at the valence edge: the band's two branches lie 61 meV apart, with their spins along [0 1 0]. The edge is a valley away from the k-points at which time reversal makes them meet, so it has no linear coefficient. Of such points the band comes nearest to the edge at the zone-boundary point k = (1, 0, −0.5), 13 meV lower, near which its branches part by 2αk, with α of 0.19 eV Å roughly along [3 0 1], 0.09 along [0 1 0], and next to nothing at right angles to both.", "Spins at the conduction edge: the band's two branches lie within 1 meV of each other. Near Γ they have no splitting that is linear in k, or one with a coefficient under 0.05 eV Å. The fit gives about 0.018, which is too small to be resolved here."]}, "run_times": {"this_property": ["r²SCAN+SOC single point with band energies (11 atoms, 60 k-points, with a search for the band edges over many further k-points): 31 s on 16 vCPUs (AMD EPYC)."]}}